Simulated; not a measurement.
{"guest": "O", "face": "Ru(10-15)", "about": "O in place of Ru, from the face inwards. That bears on whether it gathers at the face of a growing film of Ru, or is buried in it. The face was cut from the crystal with a = 2.71, c = 4.28 Å. It has narrow (0001) terraces, between steps of both close-packed sorts.", "method": "Plane-wave PAW DFT in VASP 6.6.1, with its usual datasets at 450 eV. rev-vdW-DF2 made the structures, from the proposals of the learned potential PET-MAD. RPBE, BEEF-vdW and r²SCAN+rVV10 are single points on those, with all lengths scaled to each one's own lattice. The face is an ideal one, in a small cell with no other defect, and energies are electronic unless they say otherwise. The slab is Ru78, 9.6 Å thick with its lowest 21 atoms held, in a cell of 1.01 nm² by 23.3 Å. Its k-mesh is 2×3 shifted for structures and 3×4 shifted for energies, which are extrapolated from a Gaussian smearing of 0.2 eV, and have a dipole correction. The slab's runs have no spin, and each state was tested for a magnet from one start in rev-vdW-DF2. Against rev-vdW-DF2's, lengths are +0.9% in RPBE, +0.8% in BEEF-vdW, -0.3% in r²SCAN+rVV10. The guest is counted from H2O less H2, in the gas, and the atom that it replaces from solid Ru.", "search": "One Ru atom was replaced in each of 4 of its planes. At each site, PET-MAD relaxed 32 starts up to 1.5 Å off the site, and DFT the lowest one or two that stayed within 2.4 Å of it and left the other atoms on theirs. Any structure in which whole planes of the film had slid was set aside, even if lower, since these values are for the unfaulted film. The guest may be lower between the atoms, on top of the face, or where a neighbour has filled the site, none of which is sought here, and nor is any barrier.", "known_errors": ["Our check against measurements, mostly quoted ones, had only lone atoms in pure metals, with no halogen and only two on a lattice site. It added the interstitials' zero-point energies. For the deepest H's energy against the enthalpy of solution in the bulk, in 14 cases (H), rev-vdW-DF2 was off by a mean 0.11 eV (24% of their mean size), and by 21% in the changes between them, which met our mark. The first figure is 42% in RPBE, 52% in BEEF-vdW and 23% in r²SCAN+rVV10. For the face's state against the deepest, beside the enthalpy of segregation, in 15 cases (C, S, Si and H), rev-vdW-DF2 was off by a mean 0.29 eV (23% of their mean size), and by 56% in the changes between them, which missed our mark. The first figure is 25% in RPBE, 25% in BEEF-vdW and 30% in r²SCAN+rVV10. Those on a lattice site were off by 0.70 eV (50%) and 0.75 eV (79%), against measurements that we had marked beforehand as weak.", "In random samples, the differences between a case's states and tops moved by a mean 0.01 eV (1% of their mean size) and at most 0.10 eV, in 174 cases, with two more k-points each way in rev-vdW-DF2. Lone atoms' formation energies then moved by a mean 0.01 eV (1% of their mean size) and at most 0.14 eV, in 171 cases. The Bader charges' grid wasn't tested.", "Our DFT code, a second code with its own datasets, differed on the energies between states and tops by a mean 0.02 eV (1% of their mean size) and at most 0.14 eV, in 122 cases, and in r²SCAN+rVV10 by a mean 0.02 eV (1% of their mean size) and at most 0.15 eV, in 122 cases. It didn't repeat the formation energies.", "On lattice sites, a larger slab moved those differences in rev-vdW-DF2 by a mean 0.11 eV (13% of their mean size) and at most 0.53 eV, in 18 cases, and the formation energies by a mean 0.09 eV (5% of their mean size) and at most 0.59 eV, in 20 cases.", "Between the atoms, a larger slab moved those differences in rev-vdW-DF2 by a mean 0.08 eV (4% of their mean size) and at most 0.37 eV, in 9 cases, and the formation energies by a mean 0.05 eV (4% of their mean size) and at most 0.20 eV, in 9 cases.", "With three times the starts, on the same potential, 1 of 119 states and 1 of 15 tops were new or over 0.05 eV lower."], "sites": [{"site_under_the_outermost_atoms_Å": 0.0, "the_guest_lies": "beside or over the vacancy, rather than in it", "formation_energy_eV": {"rev-vdW-DF2": 0.14, "RPBE": 0.41, "BEEF-vdW": 0.24, "r²SCAN+rVV10": 0.19, "range": "0.27 eV, 110% of their mean size", "signs": "agree"}, "energy_over_that_at_3.9_Å_eV": {"rev-vdW-DF2": -3.47, "RPBE": -3.52, "BEEF-vdW": -3.48, "r²SCAN+rVV10": -3.51, "range": "0.05 eV, 1% of their mean size", "signs": "agree"}, "in_rev-vdW-DF2": {"move_off_the_site_Å": 2.11, "height_over_the_clean_face's_outermost_atoms_Å": 0.99, "nearest_neighbours_Å": {"Ru": [1.89, 1.95]}, "bader_charge_e": -0.79, "largest_move_of_a_film_atom_Å": 0.15, "it_and_its_neighbours_Å": "O 0.00 0.00 0.99; Ru -1.17 1.10 -0.01; Ru 1.06 -0.06 -0.65"}}, {"site_under_the_outermost_atoms_Å": 0.8, "the_guest_lies": "beside or over the vacancy, rather than in it", "formation_energy_eV": {"rev-vdW-DF2": 1.26, "RPBE": 1.44, "BEEF-vdW": 1.27, "r²SCAN+rVV10": 1.34, "range": "0.18 eV, 14% of their mean size", "signs": "agree"}, "energy_over_that_at_3.9_Å_eV": {"rev-vdW-DF2": -2.36, "RPBE": -2.49, "BEEF-vdW": -2.44, "r²SCAN+rVV10": -2.36, "range": "0.13 eV, 5% of their mean size", "signs": "agree"}, "in_rev-vdW-DF2": {"move_off_the_site_Å": 2.34, "height_over_the_clean_face's_outermost_atoms_Å": 0.78, "nearest_neighbours_Å": {"Ru": [1.91, 1.92]}, "bader_charge_e": -0.8, "largest_move_of_a_film_atom_Å": 0.17, "it_and_its_neighbours_Å": "O 0.00 0.00 0.78; Ru -1.68 0.19 -0.10; Ru 0.65 -1.05 -0.69"}}, {"site_under_the_outermost_atoms_Å": 2.3, "the_guest_lies": "beside or over the vacancy, rather than in it", "formation_energy_eV": {"rev-vdW-DF2": 3.26, "RPBE": 3.64, "BEEF-vdW": 3.37, "r²SCAN+rVV10": 3.31, "range": "0.38 eV, 11% of their mean size", "signs": "agree"}, "energy_over_that_at_3.9_Å_eV": {"rev-vdW-DF2": -0.35, "RPBE": -0.29, "BEEF-vdW": -0.34, "r²SCAN+rVV10": -0.39, "range": "0.10 eV, 29% of their mean size", "signs": "agree"}, "in_rev-vdW-DF2": {"move_off_the_site_Å": 1.0, "height_over_the_clean_face's_outermost_atoms_Å": -3.24, "nearest_neighbours_Å": {"Ru": [1.98, 1.98, 1.99]}, "bader_charge_e": -0.83, "largest_move_of_a_film_atom_Å": 0.17, "it_and_its_neighbours_Å": "O 0.00 0.00 -3.24; Ru -1.00 -1.52 -4.01; Ru -1.30 1.27 -4.01; Ru 1.11 0.12 -4.89"}}, {"site_under_the_outermost_atoms_Å": 3.9, "the_guest_lies": "beside or over the vacancy, rather than in it", "formation_energy_eV": {"rev-vdW-DF2": 3.61, "RPBE": 3.93, "BEEF-vdW": 3.71, "r²SCAN+rVV10": 3.7, "range": "0.32 eV, 9% of their mean size", "signs": "agree"}, "in_rev-vdW-DF2": {"move_off_the_site_Å": 0.98, "height_over_the_clean_face's_outermost_atoms_Å": -4.81, "nearest_neighbours_Å": {"Ru": [1.99, 1.99, 1.99]}, "bader_charge_e": -0.83, "largest_move_of_a_film_atom_Å": 0.06, "it_and_its_neighbours_Å": "O 0.00 0.00 -4.81; Ru 1.09 0.12 -6.47; Ru -1.01 -1.52 -5.61; Ru -1.31 1.26 -5.61"}}], "doubts": ["Some of these results are doubtful; see the notes after them."], "notes_on_the_results": {"doubts": ["The state at 0.8 Å isn't the lowest that was found. A structure with the guest over 2.4 Å from the site lies 0.78 eV lower, in rev-vdW-DF2 on the structures' mesh, and such structures weren't sought for themselves.", "The state at 2.3 Å isn't the lowest that was found. A structure with the guest over 2.4 Å from the site lies 1.97 eV lower, in rev-vdW-DF2 on the structures' mesh, and such structures weren't sought for themselves."]}, "run_times": ["rev-vdW-DF2 single points on a crystal at several volumes in VASP (2 atoms): 370 s on 16 vCPUs (AMD EPYC).", "RPBE single points on a crystal at several volumes in VASP (2 atoms): 45 s on 16 vCPUs (AMD EPYC).", "BEEF-vdW single points on a crystal at several volumes in VASP (2 atoms): 384 s on 16 vCPUs (AMD EPYC).", "r²SCAN+rVV10 single points on a crystal at several volumes in VASP (2 atoms): 132 s on 16 vCPUs (AMD EPYC).", "a search with the learned potential PET-MAD, 5 runs (78 atoms): 61 to 112 s each on 16 vCPUs (AMD EPYC).", "rev-vdW-DF2 relaxation of a slab in VASP, with the learned potential PET-MAD choosing the steps, 11 runs (78 atoms): 1,509 to 7,016 s each on 16 vCPUs (AMD EPYC, Intel Xeon).", "rev-vdW-DF2 single point on a slab in VASP, with Bader's charges by critic2, 5 runs (78 atoms): 1,188 to 2,172 s each on 16 vCPUs (AMD EPYC).", "RPBE, BEEF-vdW and r²SCAN+rVV10 single points on a slab in VASP, 5 runs (78 atoms): 6,820 to 9,181 s each on 16 vCPUs (AMD EPYC, Intel Xeon).", "rev-vdW-DF2 test for spin in VASP, 5 runs (78 atoms): 2,540 to 5,358 s each on 16 vCPUs (AMD EPYC, Intel Xeon).", "rev-vdW-DF2 relaxation of a molecule, and its single points in four functionals, in VASP, 2 runs (2 to 3 atoms): 132 to 209 s each on 16 vCPUs (AMD EPYC)."]}